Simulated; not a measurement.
{"formula": "Y6RhIr5", "space_group": "Cmmm", "property": "magnetic ground state among collinear orders", "method": {"name": "r²SCAN", "program": "dft", "known_error": "On metals with no moment on V to Ni or in an f shell in our tests, it told rightly whether a magnet has a net moment or is an antiferromagnet in 4 of 7, gave moments to 7 of 18 that have no magnetic order, and made weak magnets' moments several times too large. Its competing phases and elements may have used any of our builds. Put on one zero, their energies agreed within 0.13 meV per atom in nine of ten, but about one magnetic run in fifty ended in another state."}, "notes": ["The moments are spins alone, and a site's is that within a sphere whose radius is about 0.4 of its atom's shortest bond.", "A label such as Ir1 counts that element's sites, in the structure's order.", "The values with spin–orbit coupling rest on a further run, with no atom moved and the spins started along c. All the others leave it out."], "caution": "Some of these results are doubtful; see the notes after them.", "structure": {"cell": {"a": 4.818, "b": 14.461, "c": 6.87}, "sites": [["Y", "4k", 0, 0, 0.2505], ["Y", "8n", 0, 0.3331, 0.2499], ["Rh", "2b", 0.5, 0, 0], ["Ir", "2c", 0.5, 0, 0.5], ["Ir", "4i", 0, 0.1659, 0], ["Ir", "4j", 0, 0.1669, 0.5]], "relaxed_in": "r²SCAN", "starting_structure": "a calculated one from the Alexandria database"}, "values": {"magnetic_order": "antiferromagnetic", "kind_of_order_is_decided_in_this_method": false, "net_moment_μB_per_formula_unit": 0.0, "site_moments_μB": {"Rh": [0.16, -0.16], "Ir1": [0.15, -0.15], "Ir2": [0.19, -0.19], "Ir3": [0.24, -0.24]}, "with_spin_orbit": {"sizes_of_spin_moments_μB": {"Ir": 0.14}}, "without_it_on_the_same_k_points": {"sizes_of_spin_moments_μB": {"Ir": 0.17}}, "list_of_orders": [{"order": "parallel spins (no moment on Rh and 0.2 μB on only 3/5 of the Ir) with another filling of the orbitals", "energy_meV_per_magnetic_atom": -7.7}, {"order": "parallel spins (no moment on Rh and 0.2 μB on only 3/5 of the Ir)", "energy_meV_per_magnetic_atom": 0}, {"order": "spins opposed in half of the Ir2–Rh pairs at 3.40 Å and none of the Ir1–Rh pairs at 3.43 Å (0.2 μB on only 9/10 of the Ir)", "energy_meV_per_magnetic_atom": 2.2}, {"order": "the ground state's order (spins opposed in half of the Ir2–Rh pairs at 3.40 Å, none of the Ir1–Rh pairs at 3.43 Å and all of the Ir1–Ir1 pairs at 4.82 Å)", "energy_meV_per_magnetic_atom": 3.2}]}, "ground_state": {"method": "r²SCAN", "program": "dft", "energy_above_hull_meV_per_atom": 1}, "notes_on_the_results": {"notes": ["By their coarse meshes of k-points, the list's energies can be several meV off.", "The magnetic order is undecided, since the lowest states are too close to rank with confidence. One of them has a net moment of 0.5 μB per formula unit, and the values are for another. Spins are opposed in half of the Ir2–Rh pairs at 3.40 Å and in half of the Ir3–Ir3 pairs at 3.40 Å. The spins form alternating (110) layers, 1.5 Å apart. DFT often gives a metal weak moments that the real one lacks, so this one's may not be real.", "This is the lowest state found from 15 collinear starts. The list's distances and energies, per Rh or Ir atom, are from rougher runs with fewer k-points, on the structure relaxed from parallel spins. With the two compared states relaxed and with the full k-points, this state lies 0.9 meV per Rh or Ir atom below the state that is the list's zero. The list leaves out further states, from +2.6 up.", "In its magnetic order, a distortion strains the crystal by up to 0.5%, which is averaged out in the structure that is given."]}}